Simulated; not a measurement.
{"formula": "InAlTe3", "space_group": "Cc", "property": "point defect", "of": {"defect": "Dy on In's site"}, "method": {"name": "HSE06 supercell at one k-point, with the atoms held where r²SCAN+rVV10 left them after a search in PBEsol, and corrected for its size, with the 4f electrons of Dy held in the core, as many as Dy³⁺ has", "program": "VASP 6.6.1, with our DFT code for the band gap and the permittivities, and pydefect 0.10.1 for the correction", "known_error": "This sort of defect wasn't checked systematically, but donors' levels deeper than 0.1 eV were 0.3 eV from measured ones on average, and anion vacancies' 0.5 eV; any level at which the 4f shell of Dy gains or loses an electron is missing, and so is any charge that needs one."}, "notes": ["Charges from +2 to −4 were calculated, in a supercell of 50 atoms whose images lie 11.8 Å apart. There, at one mean-value k-point, away from Γ, VASP relaxed 26 defect structures with PBEsol, and then, with r²SCAN+rVV10, the best at each charge that the defect held. A relaxation stops, often at its first step in the second functional, once it is predicted to gain under 4 meV more in the first or 8 meV in the second, and that gain is counted. One that runs out of steps may have up to 50 meV left. The size correction (after Kumagai and Oba) uses a static permittivity of 10.4 to 13.3 by axis.", "An electron that might trap itself beside it wasn't sought. Only the nearest neighbours are listed, so longer bonds may be left out.", "The remaining notes are on the crystal's structure and ground state.", "The gap in r²SCAN+rVV10 is typically 20 to 30% too narrow, by our tests.", "With spin–orbit coupling a gap in r²SCAN+rVV10 is usually too narrow, so it needn't be nearer the real one than the gap without."], "caution": "Some of these results are doubtful; see the notes after them.", "values": {"host_band_gap_eV": 1.6, "stable_charges": [0, -2], "transition_levels": [{"charges": "0/-2", "above_valence_band_eV": 1.45, "below_conduction_band_eV": 0.16}]}, "structure": {"cell": {"a": 7.405, "b": 13.027, "c": 7.349, "beta": 106.73}, "sites": [["In", "4a", 0, 0.2481, 0], ["Al", "4a", 0.0296, 0.4167, 0.5079], ["Te", "4a", 0.3629, 0.0712, 0.6335], ["Te", "4a", 0.3873, 0.4259, 0.6466], ["Te", "4a", 0.4001, 0.2603, 0.0996]], "relaxed_in": "r²SCAN+rVV10", "starting_structure": "a calculated one, made by putting other elements into a structure from the Materials Project or the Crystallography Open Database and relaxing it with the learned potential PET-OMat"}, "ground_state": {"method": "r²SCAN+rVV10", "program": "our DFT code", "energy_above_hull_meV_per_atom": 0, "magnetic_order": "none"}, "notes_on_the_results": {"notes": ["VASP then ran HSE06 on four of the defect's structures and on the perfect cell, with the atoms held. Those are the states that were stable in r²SCAN or might become so, and the hybrid hasn't tested any other charge. The valence-band top is the perfect cell's highest level, moved by r²SCAN's step from its k-point to the true top, and the gap of 1.6 eV is HSE06's by our DFT code. These values leave out spin–orbit coupling, which narrows the ground state's gap by 0.14 eV.", "As the Fermi level rises through the gap, the defect's charge goes from 0 to −2. (0/−2) lies 1.45 eV above the valence-band top and 0.16 eV below the conduction-band bottom. It takes more than one electron at once (negative U), and there the charge −1 lies 0.27 eV higher. No positive state was found to be stable in the gap.", "Counting from the valence-band top, the study from r²SCAN+rVV10's energies, in the same gap, has (0/−2) at 1.36 eV.", "At a charge of 0, it has 4 Te at 2.87 to 2.98 Å, where In had 4 Te at 2.74 to 2.85 Å. At a charge of −2, it has 5 Te at 2.86 to 3.14 Å, where In had 4 Te at 2.74 to 2.85 Å, and lies 0.6 Å off the site, and one Te atom has moved 1.0 Å towards the defect's site.", "At a charge of −4 at least one starting structure didn't settle, or rearranged the whole cell, and is left out. The 4f electrons of Dy are held in the core, so any band edge, level or trapping that they would bring is left out. That near the conduction-band bottom, and at so high a charge, (0/−2) may not lie in the gap at all, given the error of the correction for the cell's size."]}, "run_times": {"this_property": ["Our DFT code, r²SCAN single point, 2 runs (10 atoms): 8 s (3×3×3 k-mesh) and 29 s (5×5×5 k-mesh) on 4 vCPUs (Intel Xeon 6975P-C).", "Our DFT code, r²SCAN single point with band energies, 2 runs (10 atoms, 3×3×3 k-mesh): 10 s (bands at 26 k-points) and 93 s (bands at 79 k-points) on 4 vCPUs (AMD EPYC).", "Our DFT code, r²SCAN single point with band energies (10 atoms, 3×3×3 k-mesh, bands at 17 k-points): 6 s on 16 vCPUs (Intel Xeon).", "Our DFT code, HSE06 single point with band energies (10 atoms, 45 k-points, bands at 4 k-points): 2.6 min on 16 vCPUs (AMD EPYC).", "Our DFT code, r²SCAN single point with band energies (10 atoms, 4×4×4 k-mesh, bands at 4 k-points): 19 s on 4 vCPUs (AMD EPYC).", "Our DFT code, r²SCAN DFPT Γ-point phonons, permittivity and Born charges with their ground state (10 atoms, 45 k-points, 5×5×5 k-mesh for the density and further k-points of its own for the field's response): 2.6 min on 16 vCPUs (AMD EPYC).", "pydefect, finite-size charge corrections, 30 runs: 2 to 3 s each on 4 vCPUs (AMD EPYC), summing to 89 s.", "Its runs, timed or not, include those on the perfect crystal, and the semilocal search for the defect's structures."]}}